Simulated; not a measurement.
{"material": "amorphous Hf₈₄Al₁₆ oxide", "family": "amorphous high-κ oxides", "design": {"base": "Hf", "second": "Al", "second_percent": 16, "third": null, "third_percent": 0, "fourth": null, "fourth_percent": 0, "nitrogen": 0}, "nominal_atomic_percent": {"Al": 5.48, "Hf": 28.77, "O": 65.75}, "method": "The learned potential PET-MAD-S 1.6 cooled 6 melts of about 101 atoms (starting temperature 4200 to 4500 K) at 93 to 99 K/ps, with its pressure corrected to DFT's, to 45% of their starting temperature, and then to 300 K in a few ps. r²SCAN+rVV10 then relaxed each glass's atoms and volume at 0 K. Springs kept the hot anions from pairing. So fast a quench leaves more disorder than a real glass has, and the composition may really crystallise or unmix. VASP then calculated the cells in r²SCAN+rVV10 at one k-point, without spin. A cell counts as relaxed if no force is over 0.15 eV/Å. A learned potential proposes how the ions follow a strain or a field, and directions in which it slides are pinned. That can leave one cell's modulus a fifth too high. The moduli are Voigt's averages, an upper bound. Neighbours are counted within 1.32 times the cation's usual distance to its three nearest anions, and their means are over the cations. The mean bond length averages each kind of bond's median. The formation energy is from the elements' crystals and molecules, whose runs had their own cutoff and k-meshes, with no correction. The electrons' responses are plain r²SCAN's. The spectrum is of independent electrons on a finer mesh, with the empty bands raised by HSE06's shift. Tauc's line is fitted where α is 30,000 to 200,000 per cm, and no gap is given where it ends well below the cells' lowest transitions. The index is at 633 nm, from ε∞ in a finite field, with that spectrum's dispersion.", "check_against_measurements": {"summary": "Against measurements on dense films and bulk glasses of oxides and oxynitrides, this method's mean error, and its root-mean-square error in a change, were: density 1% low and 5% (45 cases); Young's modulus 18% low and 21% (29 cases); index 1% high and 3% (34 cases); dielectric constant κ 3% low and 37% (76 cases); Tauc gap 13% low and 23% (31 cases, and 1 with no value). Over amorphous materials of all sorts, they were 1% high and 2% for 50 bond lengths, and 1% high and 13% for 53 coordination numbers. No formation energy or thermal conductivity was compared.", "properties": {"density": {"bar": "met", "least_change_taken_as_resolved": "12%"}, "Young's modulus": {"bar": "missed, with an error in a change of 21% (23% among films), against a bar of 11% and 64% for predicting no change", "least_change_taken_as_resolved": "26%"}, "refractive index": {"bar": "missed, with an error in a change of 4.1% among films, against a bar of 3.5% and 19% for predicting no change", "least_change_taken_as_resolved": "7%"}, "dielectric constant κ": {"bar": "missed, with an error in a change of 37% (45% among films), against a bar of 15% and 90% for predicting no change", "least_change_taken_as_resolved": "57%"}, "Tauc gap": {"bar": "missed, with an error in a change of 23%, against a bar of 9% and 39% for predicting no change", "least_change_taken_as_resolved": "26%"}, "mean bond length": {"bar": "missed, with an error in a change of 2.7% among films, against a bar of 2% and 22% for predicting no change", "least_change_taken_as_resolved": "4%"}, "mean coordination number": {"bar": "missed, with an error in a change of 13% (15% among films), against a bar of 10% and 69% for predicting no change", "least_change_taken_as_resolved": "17%"}}}, "density_g_per_cm3": {"mean": 8.78, "standard_error": 0.084, "cells": 6}, "youngs_modulus_gpa": {"mean": 167.908, "standard_error": 6.896, "cells": 6}, "refractive_index": {"mean": 2.049, "standard_error": 0.009, "cells": 4}, "static_dielectric_constant": {"mean": 16.964, "standard_error": 0.263, "cells": 4}, "tauc_gap_ev": {"mean": 5.49, "standard_error": 0.034, "cells": 4}, "mean_coordination": {"mean": 6.227, "standard_error": 0.072, "cells": 6}, "mean_bond_length_angstrom": {"mean": 2.075, "standard_error": 0.005, "cells": 6}, "formation_energy_ev_per_atom": {"mean": -3.665, "standard_error": 0.006, "cells": 6}, "reuss_lower_bound_on_youngs_modulus_gpa": 154.199, "neighbours": {"Al": {"O": {"number": 4.794, "median_distance_angstrom": 1.825}}, "Hf": {"O": {"number": 6.509, "median_distance_angstrom": 2.111}}, "O": {"Al": {"number": 0.411, "median_distance_angstrom": 1.825}, "Hf": {"number": 2.836, "median_distance_angstrom": 2.111}}}, "spectrum": {"note": "Near and below the gap it includes the defect states that so fast a quench leaves.", "photon_energy_ev": [4.5, 5.0, 5.5, 6.0, 6.5, 7.0, 7.5, 8.0, 8.5], "epsilon_2": [0.0, 0.0, 0.03, 0.325, 1.095, 2.382, 3.787, 4.573, 5.008]}, "notes_on_the_results": {"remarks": ["HSE06's highest filled and lowest empty levels at Γ, which may be a defect's, lie 5.10, 5.32, 5.47, 5.39 eV apart in the cells. It puts the six levels on each side of the gap 1.12 eV further apart, on average, than r²SCAN does.", "Tauc's line is fitted to the cells' mean r²SCAN spectrum of independent electrons, raised by that much, where α is 30,000 to 200,000 cm⁻¹. α first reaches 10,000 cm⁻¹ at 5.70 eV and 100,000 cm⁻¹ at 6.40 eV.", "The cells' own indices are 2.056, 2.051, 2.064, 2.023, and those cells' mean density is 8.803 g/cm³."]}, "run_times": ["melt and quench on the learned potential PET-MAD-S 1.6, 6 runs (97 to 102 atoms): 5,313 to 7,528 s each on 4 vCPUs (AMD EPYC).", "r²SCAN+rVV10 relaxation in VASP, 6 runs (97 to 102 atoms): 272 to 579 s each on 16 vCPUs (AMD EPYC, Intel Xeon).", "r²SCAN response to a field in VASP, 4 runs (97 to 102 atoms): 830 to 1,444 s each on 16 vCPUs (AMD EPYC, Intel Xeon).", "r²SCAN+rVV10 force constants in VASP, 4 runs (97 to 102 atoms): 599 to 1,129 s each on 16 vCPUs (AMD EPYC, Intel Xeon).", "r²SCAN+rVV10 elastic constants in VASP, 6 runs (97 to 102 atoms): 752 to 1,964 s each on 16 vCPUs (AMD EPYC, Intel Xeon).", "HSE06 levels in VASP, 4 runs (97 to 102 atoms): 169 to 266 s each on 16 vCPUs (AMD EPYC, Intel Xeon).", "r²SCAN optical spectrum in VASP, 4 runs (97 to 102 atoms): 499 to 697 s each on 16 vCPUs (Intel Xeon)."]}